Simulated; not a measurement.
{"formula": "C6H12CaO12Zn", "space_group": "C2/c", "property": "refractive index and optical absorption", "method": {"name": "r²SCAN+rVV10 by independent particles, moved to HSE06's gap, without excitons, local fields, phonons or spin–orbit coupling", "program": "dft", "known_error": "In our tests on 54 crystals with direct gaps over 1.2 eV, it missed the refractive index measured below the gap by 3% on average, while Abbe numbers were about a quarter too high, and absorption near the edge was often only half the measured."}, "notes": ["Local fields would lower the index and the absorption most for light polarised perpendicular to its layers. In our tests on four layered semiconductors, that index less the one within the layers was 0.2 to 0.6 too high, so a large birefringence may be half the real one, and a small one many times too small or of the wrong sign.", "The onsets share the error of HSE06's gap. In our tests on 19 crystals other than halides to which it gave over 6 eV, HSE06 missed the measured gap, mostly an edge of absorption, by 0.65 eV on average, and was usually too narrow.", "The remaining notes are on the crystal's structure and ground state.", "The gap in r²SCAN+rVV10 is typically 20 to 30% too narrow, by our tests."], "structure": {"cell": {"a": 13.425, "b": 7.555, "c": 12.978, "beta": 120.24}, "sites": [["Ca", "4e", 0, 0.1248, 0.25], ["Zn", "4c", 0.25, 0.25, 0], ["H", "8f", 0.039, 0.192, 0.9738], ["H", "8f", 0.1008, 0.3065, 0.0901], ["H", "8f", 0.1133, 0.3802, 0.6247], ["H", "8f", 0.1485, 0.3299, 0.4512], ["H", "8f", 0.1676, 0.1418, 0.5092], ["H", "8f", 0.2533, 0.3363, 0.7441], ["C", "8f", 0.1267, 0.169, 0.7396], ["C", "8f", 0.1575, 0.4973, 0.2912], ["C", "8f", 0.1626, 0.3495, 0.7194], ["O", "8f", 0.0715, 0.0696, 0.6512], ["O", "8f", 0.109, 0.2215, 0.4522], ["O", "8f", 0.1028, 0.2749, 0.0182], ["O", "8f", 0.1129, 0.3561, 0.2358], ["O", "8f", 0.1525, 0.1168, 0.8436], ["O", "8f", 0.2009, 0.4877, 0.9032]], "relaxed_in": "r²SCAN+rVV10", "starting_structure": "a measured one from the Crystallography Open Database"}, "values": {"refractive_index_at_long_wavelengths": 1.59, "electronic_permittivity": 2.53, "refractive_index_at_589_nm": 1.6, "refractive_index_at_589_nm_by_polarisation": {"at 3° from a": 1.51, "along b": 1.62, "nearly perpendicular to the ab plane": 1.68}, "birefringence_at_long_wavelengths": 0.156, "birefringence_at_589_nm": 0.165, "abbe_number": 63, "onset_of_direct_absorption_at_1_per_μm_eV": 6.83, "onset_above_band_gap_eV": 0.69, "onset_of_direct_absorption_at_10_per_μm_eV": 7.3, "direct_absorption_at_589_nm_per_μm": 0, "efficiency_of_an_ideal_solar_cell_0.5_μm_thick_by_direct_absorption_percent": 0.0}, "ground_state": {"method": "r²SCAN+rVV10", "program": "dft", "energy_above_hull_meV_per_atom": 69, "magnetic_order": "none"}, "notes_on_the_results": {"notes": ["Every transition is moved up by 1.49 eV, which makes the least direct gap 6.20 eV, as in HSE06. The band gap in HSE06 is 6.14 eV, and without phonons nothing is absorbed between the two.", "The transition across r²SCAN+rVV10's least direct gap, at Γ, is forbidden or nearly so: its Kane energy 2|p|²/m is under 0.01 eV. The first transition at that point whose mean Kane energy is 1 eV or more lies 1.92 eV higher.", "Direct absorption that is under 1 per μm, but can still matter in a thick piece, begins at the least direct gap of 6.20 eV.", "Some polarisation reaches 1 per μm at 6.60 eV, and at 7.09 eV all of them do, a spread of 0.49 eV. The first polarisation lies at 49° from c and the last at 6° from a, 77° apart.", "Up to 13 eV, the mean ε₂, smoothed by 0.1 eV, has peaks of 3.3 at 8.4 eV and 1.9 at 10.8 eV.", "The remaining notes are on the crystal's structure and ground state.", "Its volume ends 6% smaller than in the measured structure from which it began. The calculation leaves out thermal and zero-point expansion."]}, "run_times": {"this_property": ["HSE06 single point with band energies (64 atoms, 12 k-points, bands at 5 k-points): 32 s on 16 vCPUs (AMD EPYC).", "r²SCAN+rVV10 single point with independent-particle optics (64 atoms, 45 k-points, 285 bands, k·p interpolation between the k-points): 54 s on 16 vCPUs (AMD EPYC).", "r²SCAN+rVV10 single point with independent-particle optics (64 atoms, 45 k-points, 1 k-point for the optics, 110 empty bands): 34 s on 16 vCPUs (AMD EPYC).", "Together these used 32 vCPU-minutes."]}}